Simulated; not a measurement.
{"formula": "Ta2CoIrSn2", "space_group": "Pm", "property": "effective masses", "method": {"name": "r²SCAN without spin–orbit coupling or phonons, as the bare bands' conductivity masses, averaged over each edge's carriers at 300 K", "program": "The DFT code and BoltzTraP2 26.3.1", "known_error": "We have no test on the edges of a gap that may lie between d levels, whose masses depend strongly on the functional."}, "notes": ["A carrier's mass is the harmonic mean over directions.", "The distance to the next band is the least at one k-point, among the states within 0.1 eV of the edge.", "Spin–orbit coupling on its heavy atoms can change the masses markedly.", "Coordinates of k are in the reciprocal axes of the conventional cell.", "The remaining notes are on the crystal's structure and ground state.", "r²SCAN puts the magnetic metals Cr, Fe and Co too low in energy beside many of their compounds, so one that has been made can seem unstable, most of all where that element is among its competing phases.", "In an intermetallic compound, boride, carbide or silicide of a transition metal, the gap in r²SCAN can be too wide as well as too narrow.", "With spin–orbit coupling a gap in r²SCAN is usually too narrow, so it needn't be nearer the real one than the gap without."], "caution": "Some of these results are doubtful; see the notes after them.", "structure": {"cell": {"a": 7.437, "b": 4.284, "c": 14.217, "beta": 99.85}, "sites": [["Ta", "1a", 0, 0, 0], ["Ta", "1a", 0.243, 0, 0.7491], ["Ta", "1a", 0.4911, 0, 0.49], ["Ta", "1a", 0.7519, 0, 0.2496], ["Ta", "1b", 0.2416, 0.5, 0.2491], ["Ta", "1b", 0.4888, 0.5, 0.9974], ["Ta", "1b", 0.7439, 0.5, 0.7468], ["Ta", "1b", 0.9935, 0.5, 0.4897], ["Co", "1a", 0.0589, 0, 0.187], ["Co", "1a", 0.3045, 0, 0.9361], ["Co", "1a", 0.8079, 0, 0.4301], ["Co", "1b", 0.3045, 0.5, 0.4297], ["Ir", "1a", 0.5546, 0, 0.6819], ["Ir", "1b", 0.0558, 0.5, 0.6827], ["Ir", "1b", 0.558, 0.5, 0.1858], ["Ir", "1b", 0.8077, 0.5, 0.9363], ["Sn", "1a", 0.1207, 0, 0.3709], ["Sn", "1a", 0.3593, 0, 0.1206], ["Sn", "1a", 0.6079, 0, 0.8742], ["Sn", "1a", 0.8655, 0, 0.6114], ["Sn", "1b", 0.1293, 0.5, 0.8755], ["Sn", "1b", 0.3648, 0.5, 0.6117], ["Sn", "1b", 0.6214, 0.5, 0.3764], ["Sn", "1b", 0.8821, 0.5, 0.1273]], "relaxed_in": "r²SCAN", "starting_structure": "a calculated one from the Open Quantum Materials Database"}, "values": {"electron_mass_mₑ": 2.0, "electron_masses_by_direction_mₑ": {"along a": 1.1, "along b": 1.7, "normal to the ab plane": 36}, "electron_density_of_states_mass_mₑ": 2.4, "effective_density_of_conduction_states_at_300_K_per_cm3": 9.6e+19, "conduction_bottom_at": "zone-boundary point k = (0.5, 0.5, −0.5)", "distance_to_the_next_conduction_band_eV": 0.1, "hole_mass_mₑ": 1.3, "hole_masses_by_direction_mₑ": {"along b": 0.98, "along a": 1.2, "normal to the ab plane": 2.5}, "hole_density_of_states_mass_mₑ": 2.1, "effective_density_of_valence_states_at_300_K_per_cm3": 7.7e+19, "valence_top_at": "Γ", "distance_to_the_next_valence_band_eV": 0.0}, "ground_state": {"method": "r²SCAN", "program": "dft", "energy_above_hull_meV_per_atom": 21, "magnetic_order": "none"}, "notes_on_the_results": {"notes": ["With spin–orbit coupling the valence top is at a point near k = (0, 0, 0.17), so the holes' masses may differ from these.", "The remaining notes are on the crystal's structure and ground state.", "The ground state's band edges weren't searched for again with spin–orbit coupling, so its gap with that may be too wide."]}, "run_times": {"this_property": ["r²SCAN single point with band energies, 6 runs (24 atoms, 24 k-points): from 31 s (bands at 39 k-points) to 3.1 min (bands at 320 k-points) on 16 vCPUs, summing to 10 min.", "BoltzTraP2, band interpolation and Boltzmann transport (24 atoms, 15 bands, 625 irreducible k-points): 21 s on 4 vCPUs (Intel Xeon).", "Together these used 2.7 vCPU-hours."]}}